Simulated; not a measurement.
{"formula": "RbLi2(BH4)3", "space_group": "P6_222", "property": "refractive index and optical absorption", "method": {"name": "r²SCAN by independent particles, moved to HSE06's gap, without excitons, local fields, phonons or spin–orbit coupling", "program": "dft", "known_error": "In our tests on 54 crystals with direct gaps over 1.2 eV, it missed the refractive index measured below the gap by 3% on average, while Abbe numbers were about a quarter too high, and absorption near the edge was often only half the measured."}, "notes": ["The onsets share the error of HSE06's gap. In our tests on 19 crystals other than halides to which it gave over 6 eV, HSE06 missed the measured gap, mostly an edge of absorption, by 0.65 eV on average, and was usually too narrow.", "The remaining notes are on the crystal's structure and ground state.", "The gap in r²SCAN is typically 20 to 30% too narrow, by our tests."], "structure": {"cell": {"a": 7.314, "c": 11.61}, "sites": [["Rb", "3c", 0.5, 0, 0], ["Li", "6i", 0.1345, 0.269, 0], ["B", "3b", 0, 0, 0.5], ["B", "6f", 0.5, 0, 0.2946], ["H", "12k", 0.0395, 0.1524, 0.7739], ["H", "12k", 0.0769, 0.4226, 0.3091], ["H", "12k", 0.1403, 0.507, 0.9011]], "relaxed_in": "r²SCAN", "starting_structure": "a calculated one from the Materials Cloud three-dimensional crystals database, as copied in the data set Massive Atomic Diversity"}, "values": {"refractive_index_at_long_wavelengths": 1.55, "electronic_permittivity": 2.42, "refractive_index_at_589_nm": 1.57, "birefringence_at_long_wavelengths": 0.002, "birefringence_at_589_nm": 0.002, "abbe_number": 49, "onset_of_direct_absorption_at_1_per_μm_eV": 7.96, "onset_above_band_gap_eV": 0.32, "onset_of_direct_absorption_at_10_per_μm_eV": 8.32, "direct_absorption_at_589_nm_per_μm": 0, "efficiency_of_an_ideal_solar_cell_0.5_μm_thick_by_direct_absorption_percent": 0.0}, "ground_state": {"method": "r²SCAN", "program": "dft", "energy_above_hull_meV_per_atom": 7, "magnetic_order": "none"}, "notes_on_the_results": {"notes": ["Every transition is moved up by 0.71 eV, which makes the least direct gap 7.64 eV, as in HSE06. That is also its band gap.", "The transition across r²SCAN's least direct gap, at Γ, is forbidden or nearly so: its Kane energy 2|p|²/m is under 0.01 eV. The first transition at that point whose mean Kane energy is 1 eV or more lies 0.19 eV higher.", "Direct absorption that is under 1 per μm, but can still matter in a thick piece, begins at the least direct gap of 7.64 eV.", "The polarisations' onsets lie close together: their spread, from where one reaches 1 per μm to where all do, is 0.06 eV.", "Up to 15 eV, the mean ε₂, smoothed, has a peak of 6.0 at 9.4 eV."]}, "run_times": {"this_property": ["HSE06 single point with band energies (54 atoms, 18 k-points, bands at 2 k-points): 30 s on 16 vCPUs (AMD EPYC).", "r²SCAN single point with independent-particle optics (54 atoms, 48 k-points, 147 empty bands): 8.9 min on 4 vCPUs (AMD EPYC).", "r²SCAN single point with independent-particle optics (54 atoms, 48 k-points, 1 k-point for the optics, 101 empty bands): 11 s on 16 vCPUs (AMD EPYC).", "Together these used 47 vCPU-minutes."]}}